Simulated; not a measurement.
{"series": "Capture at the (0/-1) level of defects on a site of P in zinc-blende GaP", "what_changes": "the atom that is put in", "about": "These values are gathered from the members' own records, and the series may have further members that aren't given here. A pair of members is compared in the methods that have both. The methods disagree on it if two put it in opposite orders, each by more than any stated margin, and it's otherwise too close to tell if one is within that margin. Signs are counted likewise. A percentage is null where the mean size is within the margin. Agreement between methods doesn't show that they're right.", "quantities": [{"quantity": "the level above the valence band, in eV", "methods_and_checks": ["DFT, in supercells of 120 to 224 sites, with the screened hybrid HSE06, r²SCAN with 1/ε∞ of exact exchange (DD-r²SCAN), the middle-range hybrid HISS and plain r²SCAN. Each has its own band edges and its own curves, along the line between the two charges' minima. A small v is a vacancy. HSE06's levels passed their lab check, missing 55 measured ones, mostly in Si, Ge and GaN, by 0.13 eV on average (10% of the gap), while HISS's and r²SCAN's failed it. HSE06's differences within a host missed by 0.14 eV, nearly their own mean size, its only three in oxides were about 0.4 eV too shallow, and no gate oxide or silicon nitride was checked."], "members": [{"member": "v_P", "note": "0 is never the stable charge.", "HSE06": 1.0}, {"member": "O_P", "note": "Its own record has further notes.", "HSE06": 1.48, "DD-r²SCAN": 1.52, "r²SCAN": 1.21}, {"member": "Si_P", "DD-r²SCAN": 0.25, "HISS": 0.28}, {"member": "Ga_P", "note": "Its own record has further notes.", "HSE06": 0.86, "DD-r²SCAN": 0.86, "HISS": 1.01, "r²SCAN": 0.61}, {"member": "Ge_P", "HSE06": 0.28, "HISS": 0.38}, {"member": "Sn_P", "HSE06": 0.56, "DD-r²SCAN": 0.59, "HISS": 0.68, "r²SCAN": 0.37}]}, {"quantity": "the mean of the two charges' relaxation energies, in eV", "methods_and_checks": ["DFT, in supercells of 120 to 224 sites, with the screened hybrid HSE06, r²SCAN with 1/ε∞ of exact exchange (DD-r²SCAN), the middle-range hybrid HISS and plain r²SCAN. Each has its own band edges and its own curves, along the line between the two charges' minima. A small v is a vacancy. These missed their lab check: 20 in HSE06, mostly in GaN, were too large by 0.17 eV on average (53% of their mean), as an offset and not a factor, though changes within a host were good to 28%."], "members": [{"member": "v_P", "note": "0 is never the stable charge.", "HSE06": 0.52}, {"member": "O_P", "note": "Its own record has further notes.", "HSE06": 0.75, "DD-r²SCAN": 0.77, "HISS": 0.91, "r²SCAN": 0.67}, {"member": "Si_P", "note": "HSE06's, DD-r²SCAN's and HISS's rest on an extended curve.", "HSE06": 0.13, "DD-r²SCAN": 0.09, "HISS": 0.25}, {"member": "Ga_P", "note": "Its own record has further notes.", "r²SCAN": 0.22}, {"member": "Ge_P", "note": "HSE06's, DD-r²SCAN's and HISS's rest on an extended curve.", "HSE06": 0.18, "r²SCAN": 0.07}, {"member": "Sn_P", "DD-r²SCAN": 0.22, "HISS": 0.29}]}, {"quantity": "the classical barrier to capturing an electron, in eV, where the level is in the gap and the curves give one under 2.5", "methods_and_checks": ["DFT, in supercells of 120 to 224 sites, with the screened hybrid HSE06, r²SCAN with 1/ε∞ of exact exchange (DD-r²SCAN), the middle-range hybrid HISS and plain r²SCAN. Each has its own band edges and its own curves, along the line between the two charges' minima. A small v is a vacancy. These missed their lab check: half of 16 in HSE06 were 0.12 to 2.3 eV where the measured activation energy is under 0.09, so a high one doesn't show that the real capture is slow."], "members": [{"member": "v_P", "note": "0 is never the stable charge. HSE06's rests on an extended curve."}, {"member": "O_P", "note": "Its own record has further notes. HSE06's is not found, as the level stops moving."}, {"member": "Si_P", "note": "HSE06's is over 2.5. HISS's rests on an extended curve."}, {"member": "Ga_P", "note": "Its own record has further notes. HSE06's, DD-r²SCAN's, HISS's and r²SCAN's rest on an extended curve."}, {"member": "Ge_P", "note": "HSE06's, DD-r²SCAN's, HISS's and r²SCAN's rest on an extended curve."}, {"member": "Sn_P", "note": "HSE06's, DD-r²SCAN's and HISS's rest on an extended curve."}]}, {"quantity": "the classical barrier to capturing a hole, in eV, where the level is in the gap and the curves give one under 2.5", "methods_and_checks": ["DFT, in supercells of 120 to 224 sites, with the screened hybrid HSE06, r²SCAN with 1/ε∞ of exact exchange (DD-r²SCAN), the middle-range hybrid HISS and plain r²SCAN. Each has its own band edges and its own curves, along the line between the two charges' minima. A small v is a vacancy. These missed their lab check: half of 16 in HSE06 were 0.12 to 2.3 eV where the measured activation energy is under 0.09, so a high one doesn't show that the real capture is slow."], "members": [{"member": "v_P", "note": "0 is never the stable charge. HSE06's rests on an extended curve."}, {"member": "O_P", "note": "Its own record has further notes. HSE06's, DD-r²SCAN's, HISS's and r²SCAN's rest on an extended curve.", "r²SCAN": 0.06}, {"member": "Si_P", "note": "HSE06's, DD-r²SCAN's and HISS's rest on an extended curve.", "HSE06": 0.02, "HISS": 0.01}, {"member": "Ga_P", "note": "Its own record has further notes. HSE06's, DD-r²SCAN's, HISS's and r²SCAN's rest on an extended curve."}, {"member": "Ge_P", "note": "HSE06's, DD-r²SCAN's, HISS's and r²SCAN's rest on an extended curve.", "HSE06": 0.03, "DD-r²SCAN": 0.09, "HISS": 0.05, "r²SCAN": 0.04}, {"member": "Sn_P", "note": "HSE06's, DD-r²SCAN's, HISS's and r²SCAN's rest on an extended curve."}]}]}